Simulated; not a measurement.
{"formula": "Ti2Se", "space_group": "C2/m", "property": "magnetic moments under pressure", "method": {"name": "r²SCAN, from cells of slightly less and more volume with the shape and atoms relaxed, at 0 K", "program": "dft", "known_error": "In our tests of r²SCAN on three strongly magnetic metals, the net moment's fall with pressure was within 12% of the measured one in two of them, but three times too small in YFe₂, and in 29 crystals whose d ln m/d ln V was 1 or more, another meta-GGA found no magnetic order in half, and typically differed by a factor of two in the rest."}, "notes": ["The remaining notes are on the crystal's structure and ground state.", "r²SCAN can give a metal moments that are too large, or that the real one lacks, and can choose the wrong order."], "caution": "The crystal's structure or ground state is in some doubt; see the notes after the results.", "values": {"log_moment_slope_with_log_volume": 4.92, "hydrostatic_bulk_modulus_GPa": 80.9}, "structure": {"cell": {"a": 13.922, "b": 3.445, "c": 9.168, "beta": 90.38}, "sites": [["Ti", "4i", 0.0812, 0, 0.4128], ["Ti", "4i", 0.2101, 0, 0.1226], ["Ti", "4i", 0.2632, 0, 0.6159], ["Ti", "4i", 0.404, 0, 0.3471], ["Se", "4i", 0.1519, 0, 0.8558], ["Se", "4i", 0.421, 0, 0.7987]], "relaxed_in": "r²SCAN", "starting_structure": "a calculated one from the Alexandria database"}, "ground_state": {"method": "r²SCAN", "program": "dft", "energy_above_hull_meV_per_atom": 31, "magnetic_order": "antiferromagnetic", "kind_of_order_is_decided_in_this_method": false}, "notes_on_the_results": {"notes": ["With 2% less and more volume (steps of 0.02 in ln V), and the shape and atoms relaxed, in the same magnetic order, the pressure changes by +1.71 and −1.53 GPa, which is a bulk modulus of 80.9 GPa. Each 1% of volume changes a by 0.39%, b by 0.26% and c by 0.35%, and the angles too.", "The integral of the spin density's size, which is 0.45 μB per atom, changes by −9.70% when squeezed and by +9.98% when stretched, so d ln m/d ln V is 4.92.", "The remaining notes are on the crystal's structure and ground state.", "The crystal lies 31 meV per atom above another structure of this formula, a measured one (COD 8103791) in space group Pnnm.", "The magnetic order is undecided, since the lowest states are too close to rank with confidence.", "In its magnetic order, a distortion strains the crystal by up to 0.3% and shifts atoms by up to 0.02 Å, which is averaged out in the structure that is given."]}, "run_times": {"this_property": ["r²SCAN relaxation in a fixed cell, 9 runs (24 atoms, 245 k-points, spin-polarised): from 2.5 min (5 steps) to 7.6 min (7 steps) on 16 vCPUs, summing to 43 min."]}}